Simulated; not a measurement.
{"title": "On fluorinated α-Al₂O₃(0001), with 10.2 F per nm², HCl hands one Cl to one Al atom, and leaves with one of the surface's halogen atoms", "sort": "barrier of a ligand exchange", "process": "A model of a step in thermal atomic layer etching. Materials and reagents are varied systematically, so this pair needn't be a known or workable etch.", "equation": "F* + HCl → Cl* + HF", "notation": "A star marks what is bound to the surface. Each gas is the one written molecule, though some would condense or form dimers, as those of Al and Ga do strongly.", "surface": "fluorinated α-Al₂O₃(0001), with 10.2 F per nm². The reacting atom is one of the top Al atoms, chosen for its bonds to F. It starts with 2 O and 2 F as neighbours, of which 1 F is terminal. Only paths that hand the ligand to that atom were searched.", "series": [{"series": "On fluorides and fluorinated surfaces, HCl hands one Cl to a metal atom, and leaves with one of the surface's halogen atoms", "what_changes": "the surface", "here": "fluorinated α-Al₂O₃(0001), with 10.2 F per nm²"}, {"series": "On surfaces of Al₂O₃ that end in a halide, HCl hands one Cl to a metal atom, and leaves with one of the surface's halogen atoms", "what_changes": "the face or the site", "here": "fluorinated α-Al₂O₃(0001), with 10.2 F per nm²"}, {"series": "On fluorinated α-Al₂O₃(0001), with 10.2 F per nm², a reagent hands one Cl to one Al atom, and leaves with one of the surface's halogen atoms", "what_changes": "the reagent", "here": "HCl"}, {"series": "On fluorinated α-Al₂O₃(0001), with 10.2 F per nm², HL hands one L to one Al atom, and leaves with one of the surface's halogen atoms", "what_changes": "the ligand L", "here": "Cl"}], "method": {"slab": "The slab was cut from the bulk crystal, with 4 Al–O₃–Al layers, of which the lowest is held. Some of the top layer's O were each exchanged for two F, at places that were sought with the learned potential PET-MAD and ranked in r²SCAN+rVV10. Its back has the same ending, which is held too. For this record DFT relaxed all but the 42 held atoms of the slab's 154 (Al₅₆O₇₀F₂₈), in a periodic cell of 12.58 by 12.58 Å at 120° (1.37 nm²) that is 27.5 Å high.", "dft": "Plane-wave PAW DFT in our DFT code, with a cutoff of 570 eV (around which the plane waves fade out), the Γ point alone, Gaussian smearing of 0.02 eV and a dipole correction. Each gas is one molecule in a box, at the same cutoff. Structures were converged on r²SCAN+rVV10's own forces, to 0.03 eV/Å unless a doubt says otherwise, by our optimiser, in which a learned potential only chooses the next point. Each energy is then a single point with a search for lower electronic states, magnetic ones included. The values in HSE06-D3(BJ), rev-vdW-DF2, RPBE and ωB97M-V are such single points on r²SCAN+rVV10's structures, and not those methods' own minima or saddles. RPBE has no dispersion term, so can put a state that dispersion binds, as it does a large adsorbed molecule, far too high. VASP 6.6.1 repeated r²SCAN+rVV10's single points, with its own PAW datasets and a cutoff of 600 eV.", "search": "Paths were searched with the potential PET-MAD (PET-MAD-S 1.6, learned from r²SCAN without spin), with D3(BJ) added. From 15 choices of reacting atoms it relaxed 332 poses with the bonds half made, tried to climb from 56 of them to saddles, and drove the bonds from 30 other starts, and found 55 paths, repeats included. The choices were of these sorts: H goes to a terminal F of the same Al atom; H goes to a terminal F that isn't bonded to that Al atom; H goes to a bridging F of the same Al atom; H goes to a bridging F that isn't bonded to that Al atom. 2 of the lowest paths were then tried in the DFT run that was kept. The record gives one that runs downhill from the gas if there is one, and otherwise the lowest, preferring those without side reactions. A lower path, or another reaction altogether, may exist. Any barrier between the gas and the path's start wasn't searched for in DFT. Where a path's products lie above its saddle, it was ranked mostly by their energy in the potential. The potential also searched for deeper bound states, from about 30 starts in which the ligand had already passed.", "zero_point_terms": "They are harmonic, from the vibrations of 7 atoms at and around the reacting bonds, with all the others held.", "warnings": "The optimiser's points go through the program's interface for dynamics, which can warn of a trajectory's energy whenever the search jumps to an unrelated structure. A real change of electronic state at a given structure shows against its single point, and is then listed as a doubt."}, "known_errors": ["This sort missed our check against the temperatures at which chlorosilanes begin to exchange Cl for F on fluoride powders, which tests only an order. Over 14 cases, the path's highest point over the free reagent in r²SCAN+rVV10 put 16 of 22 like pairs (73%) in the measured order, where the mark was 75% and chance gives 50%. No other reagent or sort of surface was tested. Si(CH₃)₄, which doesn't react, lay above SiCl₄ on 5 of the 5 fluorides that have both values, where the mark was 5 of 6. No single step's measured barrier was found.", "A search with twice the effort and another seed led DFT to a highest saddle or a product over 0.1 eV lower in 8 of 28 repeated cases (by up to 1.19 eV), and to another sort of outcome in 3. On bare oxides alone, it found a lower one in 4 of 7. A finer k-mesh changed 14 cases' energies by 0.003 eV on average (0.4% of their mean size), and by at most 0.01.", "Molecules and crystals passed our check of the changes between like cases, against measured or tabulated enthalpies, which include the vibrations that these energies lack. r²SCAN+rVV10's mean errors, with their shares of the enthalpies' mean size, were 0.17 eV (5%) for 19 sublimations of halides, 0.10 eV (9%) for 13 gaseous dimers and adducts, 0.31 eV (33%) for 9 gas reactions that each exchange two to four F for Cl (half of it from InF₃ alone) and 0.33 eV (35%) for 4 reactions that form gaseous acetylacetonates. In the first two groups its values mostly lie above the enthalpies. On r²SCAN+rVV10's structures the four shares were 4, 8, 50 and 52% in HSE06-D3(BJ); 11, 10, 39 and 46% in rev-vdW-DF2; 43, 42, 41 and 53% in RPBE; 4, 5, 35 and 24% in ωB97M-V.", "Energies are electronic ones, extrapolated to no smearing, with no zero-point, thermal or entropy terms and no spin–orbit coupling. They hold for this slab and coverage, and the slab's size wasn't varied for this case."], "reacting_bonds": {"site_and_mechanism": "H goes to a terminal F of the same Al atom", "bonds_to_form": ["Cl156–Al144", "H155–F153"], "bonds_to_break": ["H155–Cl156"], "bonds_free_to_break_or_stay": ["F153–Al144"]}, "outcome": "No saddle was found. The path rose to a shallow minimum 0.28 eV above its start. So as far as it was followed, this path needs only the rise to the products apart. The rest of the way to the gas wasn't calculated. Off this path, a larger rise is the leaving molecule's desorption (with any later settling of the surface), after the exchange, from the most strongly bound state that a separate search found.", "values": [{"quantity": "rise with no saddle", "definition": "The energy of the products apart less that of the adsorbed complex. r²SCAN+rVV10 found no saddle on the way. The other methods didn't test for one.", "eV": {"r²SCAN+rVV10": 0.65, "HSE06-D3(BJ)": 0.47, "rev-vdW-DF2": 0.54, "RPBE": 0.1, "ωB97M-V": 0.54, "r²SCAN+rVV10 in VASP": 0.67}, "agreement": "The slab's 4 methods with dispersion span 0.18 eV, or 28% of r²SCAN+rVV10's value.", "zero_point_term_to_add_eV": {"r²SCAN+rVV10": -0.04}}, {"quantity": "largest rise", "definition": "Each method's own largest rise from one state to a later one, between the reactants and the products, among the path's states that it calculated. In r²SCAN+rVV10 it's from the adsorbed complex to the products apart.", "eV": {"r²SCAN+rVV10": 0.65, "HSE06-D3(BJ)": 0.47, "rev-vdW-DF2": 0.54, "RPBE": 0.46, "ωB97M-V": 0.54, "r²SCAN+rVV10 in VASP": 0.67}, "agreement": "The slab's 4 methods with dispersion span 0.18 eV, or 28% of r²SCAN+rVV10's value.", "zero_point_term_to_add_eV": {"r²SCAN+rVV10": -0.04}}, {"quantity": "adsorption energy", "definition": "The energy of the adsorbed complex less that of the reactants apart. It's negative where the gas binds, before it reacts. Only places near the reacting sites were searched.", "eV": {"r²SCAN+rVV10": -0.45, "HSE06-D3(BJ)": -0.39, "rev-vdW-DF2": -0.33, "RPBE": 0.15, "ωB97M-V": -0.37, "r²SCAN+rVV10 in VASP": -0.46}, "agreement": "The slab's 4 methods with dispersion agree on the sign, and span 0.12 eV, or 27% of r²SCAN+rVV10's value. RPBE, without dispersion, has the opposite sign to r²SCAN+rVV10.", "zero_point_term_to_add_eV": {"r²SCAN+rVV10": 0.08}}, {"quantity": "reaction energy", "definition": "The energy of the products apart less that of the reactants apart. It's negative where the step releases energy. The surface after was relaxed from this path's end, and may not be in its lowest form.", "eV": {"r²SCAN+rVV10": 0.2, "HSE06-D3(BJ)": 0.08, "rev-vdW-DF2": 0.2, "RPBE": 0.25, "ωB97M-V": 0.17, "r²SCAN+rVV10 in VASP": 0.2}, "agreement": "The slab's 4 methods with dispersion agree on the sign, and span 0.12 eV, or 60% of r²SCAN+rVV10's value. RPBE, without dispersion, has the same sign as r²SCAN+rVV10.", "zero_point_term_to_add_eV": {"r²SCAN+rVV10": 0.04}}, {"quantity": "reaction energy before anything leaves", "definition": "The energy of the path's end less that of the reactants apart.", "eV": {"r²SCAN+rVV10": -0.07, "HSE06-D3(BJ)": -0.05, "rev-vdW-DF2": 0.05, "RPBE": 0.46, "ωB97M-V": -0.03, "r²SCAN+rVV10 in VASP": -0.06}, "agreement": "The slab's 4 methods with dispersion disagree on the sign, and span 0.12 eV. RPBE, without dispersion, has the opposite sign to r²SCAN+rVV10.", "zero_point_term_to_add_eV": {"r²SCAN+rVV10": 0.1}}, {"quantity": "desorption energy of what leaves", "definition": "The energy of the products apart less that of the path's end. It includes the surface's relaxation afterwards, and no barrier to it was searched for.", "eV": {"r²SCAN+rVV10": 0.27, "HSE06-D3(BJ)": 0.14, "rev-vdW-DF2": 0.16, "RPBE": -0.21, "ωB97M-V": 0.2, "r²SCAN+rVV10 in VASP": 0.27}, "agreement": "The slab's 4 methods with dispersion agree on the sign, and span 0.13 eV, or 48% of r²SCAN+rVV10's value. RPBE, without dispersion, has the opposite sign to r²SCAN+rVV10.", "zero_point_term_to_add_eV": {"r²SCAN+rVV10": -0.06}}, {"quantity": "energy of the deepest bound state that a separate search found", "definition": "From the reactants apart. The potential proposed it, and DFT relaxed it. The way into it wasn't calculated. In it the exchange is done, and the molecule that is to leave is still adsorbed. It has the bonds Al144–Cl156 2.07, Al145–F153 1.88 and F153–H155 1.00 Å.", "eV": {"r²SCAN+rVV10": -0.69, "HSE06-D3(BJ)": -0.64, "rev-vdW-DF2": -0.5, "RPBE": 0.03, "ωB97M-V": -0.62, "r²SCAN+rVV10 in VASP": -0.7}, "agreement": "The slab's 4 methods with dispersion agree on the sign, and span 0.19 eV, or 28% of r²SCAN+rVV10's value."}, {"quantity": "rise from that state", "definition": "The energy of the leaving gas and the surface after the step, less that state's. It is the leaving molecule's desorption (with any later settling of the surface), after the exchange, from the most strongly bound state that a separate search found. It matters only if the molecule reaches that state. The other values count from the path's own states.", "eV": {"r²SCAN+rVV10": 0.9, "HSE06-D3(BJ)": 0.72, "rev-vdW-DF2": 0.7, "RPBE": 0.22, "ωB97M-V": 0.79, "r²SCAN+rVV10 in VASP": 0.91}, "agreement": "The slab's 4 methods with dispersion span 0.20 eV, or 22% of r²SCAN+rVV10's value."}], "states": {"about": "All of these are r²SCAN+rVV10's, unless a key names another method. An atom's number is its place in the cell, and a bonded neighbour is any atom within about 1.3 times the sum of the covalent radii, which at a saddle can be a mere contact. Energies count from the surface before the step, with any arriving gas far away. Stiff vibrations are the harmonic ones above 1300 cm⁻¹, of the atoms around the reacting bonds alone. A slab's gap and edges are those of the whole thin slab at its k-points, surface states and underside included, so they aren't the material's own. Where a molecule has no bound empty level, its LUMO is a state of its box. The dipole is the whole cell's, and is positive where its positive end is on top.", "in_order": [{"state": "the surface before the step", "is": "a minimum", "lengths_Å": {"F153–Al144": 1.63}, "bonded_neighbours_Å": {"Al144": "F153 1.63, F137 1.87, O130 1.75, O125 1.75", "F153": "Al144 1.63"}, "bader_charges_e": {"Al144": 2.6, "F153": -0.86}, "gap_eV": {"r²SCAN+rVV10": 6.53, "HSE06-D3(BJ)": 7.62}, "band_edges_from_the_vacuum_eV": {"r²SCAN+rVV10": {"highest_filled": -10.26, "lowest_empty": -3.73}, "HSE06-D3(BJ)": {"highest_filled": -11.18, "lowest_empty": -3.56}}, "dipole_e_Å": -0.01}, {"state": "the arriving gas", "is": "a molecule of HCl", "lengths_Å": {"H155–Cl156": 1.28}, "stiff_vibrations_per_cm": [2969], "bonded_neighbours_Å": {"H155": "Cl156 1.28", "Cl156": "H155 1.28"}, "bader_charges_e": {"H155": 0.29, "Cl156": -0.29}, "homo_lumo_gap_eV": {"r²SCAN+rVV10": 7.77, "HSE06-D3(BJ)": 8.29}}, {"state": "the adsorbed complex", "is": "a minimum off the path, the lowest that was found with the gas whole, which may lie at another site", "energy_eV": -0.45, "lengths_Å": {"H155–Cl156": 1.32, "Cl156–Al147": 2.49, "H155–F153": 1.59}, "stiff_vibrations_per_cm": [2428], "bonded_neighbours_Å": {"Al147": "F154 1.65, F140 2.12, O132 1.77, O124 1.77, Cl156 2.49", "F153": "Al144 1.66", "H155": "Cl156 1.32", "Cl156": "H155 1.32, Al147 2.49"}, "bader_charges_e": {"Al147": 2.59, "F153": -0.85, "H155": 0.43, "Cl156": -0.43, "sum over the atoms from the gas": 0.0}, "gap_eV": {"r²SCAN+rVV10": 6.51, "HSE06-D3(BJ)": 7.58}, "dipole_e_Å": 0.38, "other_bonds_since_the_reactants": "Al147–Cl156 formed"}, {"state": "the path's start", "is": "a minimum", "energy_eV": -0.35, "lengths_Å": {"Cl156–Al144": 2.64, "H155–F153": 2.05, "H155–Cl156": 1.29, "F153–Al144": 1.66}}, {"state": "the path's end", "is": "a minimum", "energy_eV": -0.07, "lengths_Å": {"Cl156–Al144": 2.16, "H155–F153": 0.96, "H155–Cl156": 2.08, "F153–Al144": 2.07}, "stiff_vibrations_per_cm": [3387], "bonded_neighbours_Å": {"Al144": "O125 1.76, O130 1.78, F137 1.94, F153 2.07, Cl156 2.16", "F153": "H155 0.96, Al144 2.07", "H155": "F153 0.96", "Cl156": "Al144 2.16"}, "bader_charges_e": {"Al144": 2.58, "F153": -0.79, "H155": 0.74, "Cl156": -0.78}, "gap_eV": {"r²SCAN+rVV10": 5.98, "HSE06-D3(BJ)": 6.87}, "dipole_e_Å": 0.4}, {"state": "the surface after the step", "is": "a minimum", "lengths_Å": {"Cl156–Al144": 2.06}, "bonded_neighbours_Å": {"Al144": "O130 1.75, O125 1.76, F137 1.88, Cl156 2.06", "Cl156": "Al144 2.06"}, "bader_charges_e": {"Al144": 2.56, "Cl156": -0.81}, "gap_eV": {"r²SCAN+rVV10": 5.87, "HSE06-D3(BJ)": 6.73}, "band_edges_from_the_vacuum_eV": {"r²SCAN+rVV10": {"highest_filled": -9.49, "lowest_empty": -3.62}, "HSE06-D3(BJ)": {"highest_filled": -10.17, "lowest_empty": -3.44}}, "dipole_e_Å": 0.07}, {"state": "the leaving gas", "is": "a molecule of HF", "lengths_Å": {"H155–F153": 0.92}, "stiff_vibrations_per_cm": [4093], "bonded_neighbours_Å": {"F153": "H155 0.92", "H155": "F153 0.92"}, "bader_charges_e": {"F153": -0.72, "H155": 0.72}, "homo_lumo_gap_eV": {"r²SCAN+rVV10": 9.74, "HSE06-D3(BJ)": 10.74}}]}, "structures": {"about": "Positions in Å of the reacting groups and the atoms that hold them, with the vacuum along +z. The minima and saddles are r²SCAN+rVV10's. The slab is periodic in its plane, so two bonded atoms may be printed a cell apart.", "the path's start": "O125 6.86 0.43 14.77; O130 4.08 -0.02 14.78; F137 5.07 2.58 14.67; Al144 5.37 0.84 15.62; F153 5.19 1.78 16.97; H155 5.32 0.18 18.24; Cl156 5.61 -0.90 17.59", "the path's end": "O125 6.86 0.42 14.75; O130 4.08 0.00 14.72; F137 5.01 2.52 14.83; Al144 5.38 0.80 15.63; F153 6.28 2.17 16.90; H155 6.13 1.64 17.68; Cl156 5.08 -0.15 17.54", "the deeper bound state": "O125 6.86 0.42 14.74; O130 4.07 -0.05 14.76; F137 5.04 2.56 14.80; Al144 5.36 0.86 15.52; Al145 0.92 2.13 15.77; F153 1.14 0.73 17.01; H155 1.39 -0.24 17.05; Cl156 5.27 1.13 17.57"}, "run_times": ["search for a molecule's low forms with the learned potential OrbMol-v2, 2 runs (2 atoms): 9 to 16 s each on 8 vCPUs (AMD EPYC).", "search for the step's paths with the learned potential PET-MAD and D3(BJ), 2 runs (156 atoms): 9,694 to 10,796 s each on 16 vCPUs (AMD EPYC).", "r²SCAN+rVV10 relaxation in our DFT code, with the learned potential PET-MAD choosing the steps, 16 runs (154 to 156 atoms): 92 to 509 s each on 16 vCPUs (AMD EPYC, Intel Xeon).", "r²SCAN+rVV10 single point in our DFT code, with a search for lower electronic states, 17 runs (154 to 156 atoms): 58 to 195 s each on 16 vCPUs (AMD EPYC, Intel Xeon).", "r²SCAN+rVV10 relaxation of a molecule in our DFT code, with the learned potential PET-MAD choosing the steps, 4 runs (2 atoms): 9 to 33 s each on 8 vCPUs (AMD EPYC, Intel Xeon).", "r²SCAN+rVV10 single point of a molecule in our DFT code, with a search for lower electronic states, 6 runs (2 atoms): 14 to 37 s each on 8 vCPUs (AMD EPYC, Intel Xeon).", "r²SCAN+rVV10 search for saddles and their ends in our DFT code, with the learned potential PET-MAD choosing the steps, 2 runs (156 atoms): 7,269 to 8,976 s each on 16 vCPUs (AMD EPYC).", "search for the lowest product with the learned potential PET-MAD and D3(BJ) (156 atoms): 289 s on 16 vCPUs (AMD EPYC).", "rev-vdW-DF2 single point of a molecule in our DFT code, with a search for lower electronic states, 4 runs (2 atoms): 14 to 21 s each on 8 vCPUs (AMD EPYC).", "RPBE single point of a molecule in our DFT code, with a search for lower electronic states, 4 runs (2 atoms): 8 to 9 s each on 8 vCPUs (AMD EPYC).", "HSE06-D3(BJ) single point of a molecule in our DFT code, with a search for lower electronic states, 4 runs (2 atoms): 13 to 19 s each on 8 vCPUs (AMD EPYC).", "ωB97M-V single point of a molecule in our DFT code, with a search for lower electronic states, 4 runs (2 atoms): 36 to 66 s each on 8 vCPUs (AMD EPYC).", "rev-vdW-DF2 single point in our DFT code, with a search for lower electronic states, 7 runs (154 to 156 atoms): 41 to 315 s each on 16 vCPUs (AMD EPYC, Intel Xeon).", "RPBE single point in our DFT code, with a search for lower electronic states, 7 runs (154 to 156 atoms): 25 to 63 s each on 16 vCPUs (AMD EPYC, Intel Xeon).", "HSE06-D3(BJ) single point in our DFT code, with a search for lower electronic states, 2 runs (154 atoms): 199 to 692 s each on 16 vCPUs (AMD EPYC, Intel Xeon).", "ωB97M-V single point in our DFT code, with a search for lower electronic states, 2 runs (154 atoms): 533 to 1,827 s each on 16 vCPUs (AMD EPYC, Intel Xeon).", "r²SCAN+rVV10 force constants by finite differences in our DFT code, 7 runs (154 to 156 atoms): 233 to 910 s each on 16 vCPUs (AMD EPYC, Intel Xeon, Intel Xeon 6975P-C).", "r²SCAN+rVV10 force constants by finite differences in our DFT code, 2 runs (2 atoms): 25 to 41 s each on 8 vCPUs (AMD EPYC).", "HSE06-D3(BJ) single point in our DFT code, with a search for lower electronic states, 2 runs (156 atoms): 16 to 21 s each on one H100.", "ωB97M-V single point in our DFT code, with a search for lower electronic states, 2 runs (156 atoms): 28 to 36 s each on one H100.", "HSE06-D3(BJ) single point in our DFT code, with a search for lower electronic states, 3 runs (154 atoms): 13 to 18 s each on one H200.", "ωB97M-V single point in our DFT code, with a search for lower electronic states, 3 runs (154 atoms): 22 to 31 s each on one H200.", "rev-vdW-DF2 single points on 3 structures in our DFT code, with a search for lower electronic states (156 atoms): 276 s on 16 vCPUs (Intel Xeon).", "RPBE single points on 3 structures in our DFT code, with a search for lower electronic states (156 atoms): 84 s on 16 vCPUs (AMD EPYC).", "HSE06-D3(BJ) single points on 3 structures in our DFT code, with a search for lower electronic states (156 atoms): 1,333 s on 16 vCPUs (Intel Xeon).", "ωB97M-V single points on 3 structures in our DFT code, with a search for lower electronic states (156 atoms): 2,644 s on 16 vCPUs (AMD EPYC).", "search for bound states with the learned potential PET-MAD and D3(BJ) (156 atoms): 242 s on 16 vCPUs (Intel Xeon).", "search for low forms with the learned potential PET-MAD and D3(BJ) (154 atoms): 2,393 s on 16 vCPUs (AMD EPYC).", "r²SCAN+rVV10 relaxation of a molecule in our DFT code, with the learned potential OrbMol-v2 choosing the steps, 2 runs (2 atoms): 12 to 13 s each on 16 vCPUs (AMD EPYC)."]}